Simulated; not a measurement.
{"series": "TiCpCl3* → TiCl3* + (Cp)* (Cp is cyclopentadienyl, C5H5) on Al₃Ti(110)", "what_changes": "the layer that covers the face", "about": "These values are gathered from the members' own records, and the series may have further members that aren't given here. A pair of members is compared in the methods that have both. The methods disagree on it if two put it in opposite orders, each by more than any stated margin, and it's otherwise too close to tell if one is within that margin. Signs are counted likewise. A percentage is null where the mean size is within the margin. Agreement between methods doesn't show that they're right.", "quantities": [{"quantity": "the top above the free molecule, in eV", "methods_and_checks": ["Plane-wave PAW DFT. rev-vdW-DF2 made the structures and vibrations, from starts that learned potentials proposed, and r²SCAN+rVV10, optB88-vdW and RPBE are single points on those structures. optB88-vdW is close kin to rev-vdW-DF2, so their agreement shows little. RPBE has no dispersion, so it binds large fragments too weakly, to the slab and to each other. A star marks what is adsorbed. Energies are electronic, with no zero-point energy unless they say so. PET-MAD ran with D3 dispersion. A covered cell keeps its whole layer, and no barrier to getting through that is counted. Against 15 barriers of small molecules on Ru, Rh, Ir and NiAl, derived from measurements (three are those of functionals that match molecular beams, one of them RPBE), the mean absolute error was 0.41 eV (46% of the mean size) in rev-vdW-DF2, 0.50 (55%) in r²SCAN+rVV10, 0.35 (39%) in optB88-vdW and 0.16 (18%) in RPBE. On average rev-vdW-DF2 put the 7 from the gas 0.56 eV (77%) too low, the 5 splittings on the surface 0.29 eV (31%) too low and the 3 recombinations 0.28 eV (22%) too high. In rev-vdW-DF2, 29 differences between them of over 0.2 eV (0.87 on average) were 58% off, and 86% had the right sign. So rev-vdW-DF2 missed our pass mark (0.2 eV and 25%, with differences under 50% off and 85% right in sign). RPBE met it. Trends between faces are barely tested. No measured case had a halogen, a precursor or a large ligand, or was on Mo or a silicide. That check is of clean faces. Among spectators only two values were checked, water's binding among O on Ru and CO's barrier to burning among O on Rh (with 0.44 of a layer, against the measured 0.5), and the mean absolute error was 0.18 eV (20% of the mean size) in rev-vdW-DF2, 0.33 (37%) in r²SCAN+rVV10, 0.18 (21%) in optB88-vdW and 0.27 (30%) in RPBE. These are too few for a pass."], "members": [{"member": "none", "note": "On the lowest proposed path DFT couldn't converge this step's saddle, so the barrier is only an estimate, which may be too high or too low.", "r²SCAN+rVV10": -0.35, "optB88-vdW": -0.4, "RPBE": 1.06}, {"member": "CH3CH(CH2)CH3*, 4 in the cell, or 2.9 a nm² (CH3CH(CH2)CH3 is isobutyl, C4H9)", "note": "Its own record lists doubts. ", "rev-vdW-DF2": 0.85, "r²SCAN+rVV10": 0.81, "optB88-vdW": 0.66, "RPBE": 3.25}, {"member": "C2H5*, 7 in the cell, or 5.0 a nm²", "note": "Its own record lists doubts. ", "rev-vdW-DF2": 3.29, "r²SCAN+rVV10": 3.31, "optB88-vdW": 3.04, "RPBE": 5.14}, {"member": "CH3*, 10 in the cell, or 7.1 a nm²", "note": "On the lowest proposed path DFT couldn't converge this step's saddle, so the barrier is only an estimate, which may be too high or too low. Its own record lists doubts. ", "rev-vdW-DF2": 3.12, "r²SCAN+rVV10": 3.04, "optB88-vdW": 3.13, "RPBE": 5.31}, {"member": "Al*, 24 in the cell, or 17.1 a nm²", "note": "The reactants are still whole on both sides of this saddle, so it only changes how they're bound. Its own record lists doubts.", "rev-vdW-DF2": 0.59, "r²SCAN+rVV10": 0.72, "optB88-vdW": 0.41, "RPBE": 1.59}]}]}